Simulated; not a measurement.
{"formula": "MgTe", "space_group": "R3m", "property": "Seebeck coefficient against doping and temperature", "of": {"carriers": "holes"}, "method": {"name": "Boltzmann equation at a constant relaxation time, on r²SCAN's bands with spin–orbit coupling and without rVV10", "program": "The DFT code and BoltzTraP2 26.3.1", "known_error": "In our only tests with gaps over 1 eV in r²SCAN, on three oxides and TiCoSb, whose gaps reach 2.2 eV, it fell short of all 14 measured coefficients, typically by a third. Our checks add no k-points between the lines that a note describes, so a value can occasionally be off by several times what they show, above all where many bands cross near an edge, as in a supercell."}, "notes": ["Each mass is that of one parabolic band with as many holes and the same conductivity or Seebeck coefficient.", "The values without an axis are for grains of all orientations side by side.", "While one sign of carrier conducts, the coefficient depends on how the relaxation time changes with energy, and not on its length. The second set of values has scattering in proportion to the density of states, which in doped crystals missed measurements by more, nearly always falling short, and sometimes had the wrong sign.", "The highest power factor is sought among the dopings of 10¹⁷ to 10²¹ per cm³ that give the coefficient the carriers' own sign, and leave the Fermi level within 0.5 eV of the gap.", "Doping only moves the Fermi level in the static crystal's bands, which is crude at 10²¹ per cm³. Phonon drag and polarons are left out, and whether the crystal can be so doped or so heated isn't calculated.", "The remaining notes are on the crystal's structure and ground state.", "The gap in r²SCAN+rVV10 is typically 20 to 30% too narrow, by our tests.", "With spin–orbit coupling a gap in r²SCAN+rVV10 is usually too narrow, so it needn't be nearer the real one than the gap without."], "values": {"net_doping_per_cm3": [1e+18, 1e+19, 1e+20, 1e+21], "seebeck_coefficient_microvolt_per_K": {"300 K": [556, 359, 172, 47], "600 K": [644, 446, 253, 90], "900 K": [697, 499, 303, 128]}, "seebeck_coefficient_with_scattering_by_density_of_states_microvolt_per_K": {"300 K": [509, 313, 133, 23], "600 K": [595, 397, 205, 49], "900 K": [643, 445, 249, 75]}, "seebeck_coefficient_by_axis_microvolt_per_K": {"a": {"300 K": [560, 362, 175, 50], "600 K": [650, 452, 258, 97], "900 K": [705, 506, 311, 136]}, "c": {"300 K": [550, 353, 167, 41], "600 K": [636, 438, 244, 78], "900 K": [683, 485, 289, 109]}}, "conductivity_over_relaxation_time_1e18_per_ohm_m_s": {"300 K": [0.025, 0.25, 2.5, 22], "600 K": [0.024, 0.23, 2.3, 21], "900 K": [0.022, 0.22, 2.2, 19]}, "conductivity_over_relaxation_time_by_axis_1e18_per_ohm_m_s": {"a": {"300 K": [0.023, 0.23, 2.3, 21], "600 K": [0.022, 0.22, 2.2, 21], "900 K": [0.021, 0.21, 2.1, 20]}, "c": {"300 K": [0.029, 0.29, 2.8, 22], "600 K": [0.026, 0.26, 2.5, 20], "900 K": [0.023, 0.23, 2.2, 18]}}, "fermi_level_below_the_valence_band_top_eV": {"300 K": [-0.1, -0.04, 0.03, 0.21], "600 K": [-0.26, -0.14, -0.01, 0.2], "900 K": [-0.44, -0.26, -0.07, 0.17]}, "conductivity_mass_in_electron_masses": {"300 K": [1.1, 1.1, 1.1, 1.3], "600 K": [1.2, 1.2, 1.2, 1.4], "900 K": [1.3, 1.3, 1.3, 1.5]}, "seebeck_mass_in_electron_masses": {"300 K": [1.6, 1.6, 1.6, 1.6], "600 K": [1.6, 1.6, 1.6, 1.6], "900 K": [1.6, 1.6, 1.6, 1.6]}, "highest_power_factor_over_relaxation_time_1e10_W_per_m_K2_s": {"300 K": 7.6, "600 K": 19, "900 K": 32}, "doping_at_that_power_factor_per_cm3": {"300 K": 2e+20, "600 K": 4e+20, "900 K": 7e+20}, "seebeck_coefficient_at_that_power_factor_microvolt_per_K": {"300 K": 140, "600 K": 147, "900 K": 150}, "gap_of_these_bands_eV": 2.94}, "structure": {"cell": {"a": 4.559, "c": 33.413}, "sites": [["Mg", "3a", 0, 0, 0], ["Mg", "3a", 0, 0, 0.222], ["Mg", "3a", 0, 0, 0.4444], ["Te", "3a", 0, 0, 0.0835], ["Te", "3a", 0, 0, 0.3056], ["Te", "3a", 0, 0, 0.528]], "relaxed_in": "r²SCAN+rVV10", "starting_structure": "a calculated one from the Alexandria database"}, "ground_state": {"method": "r²SCAN+rVV10", "program": "dft", "energy_above_hull_meV_per_atom": 0, "magnetic_order": "none"}, "notes_on_the_results": {"notes": ["The bands have a gap of 2.94 eV, against a gap of 3.19 eV without spin–orbit coupling.", "Within 0.3 eV of their top, the valence bands have maxima at Γ (one valley, shared by 2 bands), at the zone-boundary point k = (0, 0, 1.5) (one valley, 0.15 eV lower) and at a point near k = (0, 0, 0.72) (2 valleys, 0.27 eV lower). Here k is in the reciprocal axes of the conventional cell. Valleys with a barrier of under 15 meV between them count as one. Where two bands cross, the interpolation can make the crossing look like a valley.", "The sums count the calculated bands' states within 1.2 eV of the band edges, with BoltzTraP2's limit on the Fermi function's argument (fd._FD_XMAX) set to 60. For the second set, our script finds the mean squared velocity at each energy in bins of 0.005 meV, on up to eight randomly shifted k-meshes.", "BoltzTraP2 interpolated the bands from 442 k-points that symmetry leaves distinct, and misses further points near the edges by about 1 meV. The crystal's lattice planes lie up to 11.1 Å apart, so each k-point near a band edge was put on a line of 16 across the zone, at right angles to those planes. As a check, the sums were repeated with lines of half as many, and with a Fourier series that is smoother from one line to the next, each time with other random shifts. That changes the given tables of Seebeck coefficients and conductivities by 2% or less, with a coefficient's size taken as at least 86 μV/K and at most 500."]}, "run_times": {"this_property": ["r²SCAN single point, 2 runs (6 atoms): 8 s (50 k-points) and 9 s (242 k-points) on 4 vCPUs (AMD EPYC).", "r²SCAN single point with band energies, 2 runs (6 atoms, 50 k-points): 7 s (bands at 19 k-points) and 11 s (bands at 56 k-points) on 4 vCPUs (AMD EPYC).", "r²SCAN+SOC single point with band energies, 2 runs (6 atoms, 50 k-points): 17 s (bands at 73 k-points) and 35 s (bands at 32 k-points) on 16 vCPUs (Intel Xeon).", "r²SCAN+SOC single point with band energies (6 atoms, 50 k-points, bands at 12 k-points): 15 s on 4 vCPUs (Intel Xeon).", "r²SCAN+SOC single point with band energies, 2 runs (6 atoms, 50 k-points): 4.2 min (bands at 181 k-points) and 4.5 min (bands at 182 k-points) on 4 vCPUs (Intel Xeon).", "BoltzTraP2, band interpolation and Boltzmann transport, 3 runs (6 atoms, 20 bands): from 35 s to 39 s (both of those: 442 irreducible k-points) on 4 vCPUs (AMD EPYC), summing to 1.8 min.", "BoltzTraP2, band interpolation and search for valleys (6 atoms, 20 bands, 85 irreducible k-points): 3 s on 4 vCPUs (AMD EPYC).", "Together these used 60 vCPU-minutes."]}}